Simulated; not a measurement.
{"formula": "Sr2AuIn", "space_group": "P2_1/m", "property": "orbital make-up of the electronic states", "method": {"name": "r²SCAN, with Löwdin's projections of the states", "program": "our DFT code", "known_error": "In our tests on 61 crystals, our DFT code and VASP agreed within 0.05 eV on a centre and 1 point on a share nine times in ten, but another choice of orbitals often changes a share by 10 to 60% of itself, and typically moves a centre by 0.1 eV, or by 0.3 for an early metal's d and 0.7 for a metal's p."}, "notes": ["Our DFT code projects the states on free atoms' orbitals, made orthogonal by Löwdin's method, and our own script averages over energy, so counts and shares are approximate.", "A shell's centre is the mean energy of the middle 80% of its filled states, over all its element's atoms, and its marks are the means around their 10% and 90% points. Its count includes its share of the bonds, so a formally empty shell has one too.", "Energies are from the Fermi level, and states are counted down to −12 eV, or −17 for In 5s and In 5p. A shell may have gaps between its marks, so its centre is a mean and needn't be a level. Weight in a distant band can pull a mark far out, and the centre too.", "Densities of states are of both spins, and are converged to about 5%, except beside narrow peaks and in dips. Those at the Fermi level are averaged over about 0.1 eV, so beside a steep edge they take in its tail.", "The rest of the states lies in shells that aren't named, such as most elements' outer s, or in no orbital, as between the atoms. Most metals' empty p shells aren't projected on, so their neighbours' counts and shares take in part of that weight.", "The empty d shell of Sr is projected on for the shares, and not for the counts.", "The d shell of Sr is wide enough to take in part of the neighbours' states, so its weight at the Fermi level can be too high.", "These states are calculated without spin–orbit coupling, which would split Au 5d and In 5p."], "values": {"filled_shells": {"Au 5d": {"electrons_per_atom": 9.8, "centre_eV": -4.55, "lower_mark_eV": -4.8, "upper_mark_eV": -4.2}, "In 5s": {"electrons_per_atom": 1.6, "centre_eV": -5.26, "lower_mark_eV": -6.8, "upper_mark_eV": -2.4}, "In 5p": {"electrons_per_atom": 3.1, "centre_eV": -1.31, "lower_mark_eV": -4.3, "upper_mark_eV": -0.2}}, "states_at_the_fermi_level_per_eV_per_atom": 0.67, "mean_states_per_eV_per_atom_in_ranges_from_the_fermi_level": {"−1.5 to 0 eV": 0.57, "−0.3 to 0 eV": 0.82, "0 to 0.3 eV": 0.65, "0 to 1.5 eV": 0.73}, "shares_at_the_fermi_level_percent": {"In 5p": 44, "Sr 4d": 38, "Au 5d": 2, "In 5s": 1, "the rest": 14}, "states_at_the_fermi_level_per_eV_per_atom_of_its_element": {"Sr 4d": 0.51, "Au 5d": 0.061, "In 5s": 0.03, "In 5p": 1.18}}, "structure": {"cell": {"a": 6.435, "b": 4.601, "c": 9.352, "beta": 107.3}, "sites": [["Sr", "2e", 0.1978, 0.25, 0.417], ["Sr", "2e", 0.7272, 0.25, 0.9389], ["Au", "2e", 0.1492, 0.25, 0.787], ["In", "2e", 0.6414, 0.25, 0.2856]], "relaxed_in": "r²SCAN", "starting_structure": "a calculated one from the Alexandria database"}, "ground_state": {"method": "r²SCAN", "program": "our DFT code", "energy_above_hull_meV_per_atom": 68, "magnetic_order": "none"}, "notes_on_the_results": {"notes": ["Within 1.5 eV of the Fermi level the density of states, per eV and atom and averaged over about 0.1 eV, is highest (0.99) at +0.80 eV. Within 1.5 eV of the Fermi level it is lowest (0.31) at the lower end of that range."]}, "run_times": {"this_property": ["Our DFT code, r²SCAN single point with density of states, 2 runs (8 atoms, 192 k-points, 1,232-point k-mesh for the density of states): 28 to 57 s each on 16 vCPUs.", "Of these, the runs added for the analysis of the shells (methods run: r²SCAN) used 15 vCPU-minutes.", "Of these, the runs added for the analysis of the Fermi level (methods run: r²SCAN) used 7.5 vCPU-minutes.", "A calculation may also rest on runs that weren't added for it."]}}